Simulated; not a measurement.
{"formula": "NaGa2PaBr8", "space_group": "P2/m", "property": "band gap", "method": {"name": "HSE06, without phonons or spin–orbit coupling, but for the values that name the coupling", "program": "dft", "known_error": "In our three tests on gaps that end in an empty f level, HSE06 without spin–orbit coupling lay 0 to 1.1 eV above the measured optical gap."}, "notes": ["The change that spin–orbit coupling makes to the gap is from HSE06 made self-consistent with it.", "Coordinates of k are in the reciprocal axes of the conventional cell.", "The remaining notes are on the crystal's structure and ground state.", "Few compounds of Pa have been made, so a missing competing phase is likelier than usual."], "structure": {"cell": {"a": 6.723, "b": 8.506, "c": 7.112, "beta": 91.56}, "sites": [["Na", "1a", 0, 0, 0], ["Ga", "2l", 0.5, 0.2267, 0.5], ["Pa", "1b", 0, 0.5, 0], ["Br", "2m", 0.258, 0, 0.3422], ["Br", "2n", 0.2064, 0.5, 0.3274], ["Br", "4o", 0.2438, 0.2704, 0.8657]], "relaxed_in": "r²SCAN+rVV10", "starting_structure": "a calculated one from the Alexandria database"}, "values": {"band_gap_eV": 1.53, "gap_type": "indirect, but nearly direct", "valence_top_at": "zone-boundary point k = (0.5, 0, 0)", "conduction_bottom_at": "zone-boundary point k = (0.5, 0, −0.5)", "least_direct_gap_eV": 1.54, "least_direct_gap_at": "zone-boundary point k = (0.5, 0, 0)", "band_gap_with_spin_orbit_eV": 1.33, "least_direct_gap_with_spin_orbit_eV": 1.35}, "ground_state": {"method": "r²SCAN+rVV10", "program": "dft", "energy_above_hull_meV_per_atom": 111, "band_gap_eV": 0.64, "band_gap_with_spin_orbit_eV": 0.51, "magnetic_order": "none"}, "notes_on_the_results": {"notes": ["The coupling changes the ground state's gap by at most a third, and on average narrows its direct gaps by under a third of the least one, so the bands are taken not to be inverted by it."]}, "run_times": {"this_property": ["HSE06 single point with band energies (12 atoms, 40 k-points, bands at 5 k-points): 2.4 min on 32 vCPUs (Intel Xeon).", "HSE06 single point with band energies, 2 runs (12 atoms): 2.1 min (12 k-points, bands at 7 k-points) and 2.8 min (3×3×3 k-mesh, bands at 8 k-points) on 16 vCPUs (Intel Xeon).", "HSE06+SOC single point with band energies (12 atoms, 3×3×3 k-mesh, bands at 3 k-points): 8.1 min on 32 vCPUs (Intel Xeon).", "Together these used 6.9 vCPU-hours."]}}